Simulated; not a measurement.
{"formula": "Ag2ZnGeSe4", "space_group": "I-4", "property": "electric field gradients and quadrupole couplings", "method": {"name": "r²SCAN", "program": "dft", "known_error": "In our tests on 74 crystals, 83 quadrupole couplings of various elements lay typically 10% from the measured ones, and within 25% four times in five, though small ones can be far off."}, "notes": ["The gradients are for atoms at rest. Vzz is the tensor's principal value of largest size. A coupling is the size of eQVzz/h, for the isotope's tabulated quadrupole moment Q (Stone, IAEA, INDC(NDS)-0833, 2021). A site's number counts its element's sites in the structure's order.", "The remaining notes are on the crystal's structure and ground state.", "r²SCAN puts Cu's and Ag's filled d levels too high, so such a compound's gap is typically 0.6 to 1.1 eV too narrow, and can close."], "structure": {"cell": {"a": 6.007, "c": 11.011}, "sites": [["Ag", "2a", 0, 0, 0], ["Ag", "2c", 0, 0.5, 0.25], ["Zn", "2b", 0, 0, 0.5], ["Ge", "2d", 0, 0.5, 0.75], ["Se", "8g", 0.2171, 0.2576, 0.6261]], "relaxed_in": "r²SCAN", "starting_structure": "a guess, made by putting other elements into another crystal's structure, and relaxing or resizing it with learned potentials"}, "values": {"sites": {"Ag1": {"Vzz_1e21_V_per_m2": 1.96, "asymmetry": 0.0}, "Ag2": {"Vzz_1e21_V_per_m2": 7.09, "asymmetry": 0.0}, "Zn": {"Vzz_1e21_V_per_m2": -0.33, "asymmetry": 0.0, "Vzz_axis": "along c", "isotope": "67Zn", "quadrupole_coupling_size_MHz": 0.966, "highest_NQR_line_MHz": 0.29}, "Ge": {"Vzz_1e21_V_per_m2": -0.013, "asymmetry": 0.0, "isotope": "73Ge", "quadrupole_coupling_size_MHz": 0.063, "highest_NQR_line_MHz": 0.01}, "Se": {"Vzz_1e21_V_per_m2": 29.4, "asymmetry": 0.35}}}, "ground_state": {"method": "r²SCAN", "program": "dft", "energy_above_hull_meV_per_atom": 0, "magnetic_order": "none"}, "run_times": {"this_property": ["r²SCAN single point with electric field gradients (8 atoms, 200 k-points): 19 s on 4 vCPUs (Intel Xeon)."]}}